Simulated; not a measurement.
{"formula": "CaAuIn4", "space_group": "Pmma", "property": "plasma frequency and Fermi velocity", "method": {"name": "r²SCAN", "program": "The DFT code and BoltzTraP2 26.3.1", "known_error": "In our tests on 28 metals, its plasma frequencies missed the measured ones by 13% in the median and were mostly too high, most of all in the magnets Fe and FeSn, at 1.7 and 2.6 times the measured."}, "notes": ["BoltzTraP2 interpolated the bands from 2111 irreducible k-points. The sums over the Fermi surface are at 300 K, without spin–orbit coupling. The plasma frequency is Drude's, unscreened. All electrons are taken to have one mean free path λ, which isn't calculated. Correlations that make electrons heavier are left out."], "structure": {"cell": {"a": 7.867, "b": 4.622, "c": 8.299}, "sites": [["Ca", "2e", 0.25, 0, 0.3748], ["Au", "2e", 0.25, 0, 0.7342], ["In", "2a", 0, 0, 0], ["In", "2f", 0.25, 0.5, 0.0805], ["In", "4j", 0.0547, 0.5, 0.6754]], "relaxed_in": "r²SCAN", "starting_structure": "a calculated one from the Alexandria database"}, "values": {"plasma_frequency_eV": 4.85, "rms_fermi_velocity_1e5_m_per_s": 7.54, "resistivity_times_mean_free_path_1e-16_ohm_m2": 16.7, "lowest_plasma_frequency_eV": 4.46, "highest_plasma_frequency_eV": 5.06, "resistivity_times_mean_free_path_along_best_axis_1e-16_ohm_m2": 15.5, "resistivity_times_mean_free_path_along_worst_axis_1e-16_ohm_m2": 18.9}, "ground_state": {"method": "r²SCAN", "program": "dft", "energy_above_hull_meV_per_atom": 94, "magnetic_order": "none"}, "notes_on_the_results": {"notes": ["The plasma frequency is 5.06 eV along b, 4.99 along a and 4.46 along c, with a root mean square of 4.85. On their own k-mesh, these sums have 0.40 states per eV and atom at the Fermi level.", "The resistivity times λ is 15.5 × 10⁻¹⁶ Ω m² along b, 16.1 along a and 18.9 along c, with a harmonic mean of 16.7.", "The remaining notes are on the crystal's structure and ground state.", "Another structure of this formula, one from Alexandria in space group P2_1/m, lies 74 meV per atom below the crystal."]}, "run_times": {"this_property": ["r²SCAN single point with band energies, 10 runs (12 atoms, 160 k-points): from 17 s (bands at 132 k-points) to 71 s (bands at 822 k-points) on 16 vCPUs (Intel Xeon), summing to 6.5 min.", "BoltzTraP2, band interpolation and Boltzmann transport, 5 runs (12 atoms, 8 bands): from 4 s (52 irreducible k-points) to 31 s (2,111 irreducible k-points) on 4 vCPUs (AMD EPYC), summing to 54 s.", "Together these used 1.8 vCPU-hours."]}}